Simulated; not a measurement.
{"formula": "MgScInTe3", "space_group": "Cmcm", "property": "relaxed structure and formation energy", "method": {"name": "r²SCAN+rVV10", "program": "our DFT code"}, "notes": ["A learned potential took the relaxation's first steps, and DFT finished it. No distortion of lower symmetry was looked for, except any that an order of spins or orbitals brings, so the crystal may be unstable against one.", "The values with spin–orbit coupling rest on a further run, with no atom moved. All the others leave it out. In our tests on six compounds, our DFT code and VASP differed by 0.01 eV per atom on average in the coupling's effect on the formation energy.", "The hull is built from a list of measured and predicted phases of these elements, in the same method. Most of those were relaxed by a learned potential and then loosely by DFT, which in a few left the potential's cell as it was.", "In our tests the cohesive energies of 22 transition metals missed by 0.4 eV per atom on average, and a compound carries its elements' errors in proportion.", "A label such as Te1 counts that element's sites, in the structure's order.", "The formation energy is relative to hcp Mg, hcp Sc (ferromagnetic in r²SCAN+rVV10, unlike the real metal; the moments lower that metal by about 40 meV per Sc atom), fcc In and trigonal Te.", "Our list of phases has no other structure of this formula, so none was compared.", "Without spin–orbit coupling, a narrow gap in r²SCAN+rVV10 of a compound of Sb, Te, Hg or Tl can be too wide as well as too narrow."], "values": {"formation_energy_eV_per_atom": -0.938, "energy_above_hull_meV_per_atom": 79, "cohesive_energy_eV_per_atom": 3.64, "band_gap_eV": 0.93, "gap_is_direct": false, "least_direct_gap_eV": 1.2, "density_g_per_cm3": 5.22, "volume_Å3_per_atom": 30.06, "magnetic_order": "none", "formation_energy_with_spin_orbit_eV_per_atom": -0.928, "band_gap_with_spin_orbit_eV": 0.85, "least_direct_gap_with_spin_orbit_eV": 1.12, "dimensions_of_bonding": 3, "is_polar": false, "nearest_neighbours_Å": {"Mg–Te": 2.72, "Sc–Te": 2.98, "In–Te": 3.38}, "neighbours": {"Mg": "4 Te (2 at 2.72 and 2 at 2.76 Å) [MgTe₄ tetrahedron, angles 102 to 119°]", "Sc": "6 Te (4 at 2.98 and 2 at 3.03 Å) [ScTe₆ octahedron, angles 85 to 95°]", "In": "8 Te (2 at 3.38, 4 at 3.60 and 2 at 3.73 Å)", "Te1": "2 Mg at 2.76 Å, 2 Sc at 3.03 Å and 2 In at 3.38 Å", "Te2": "1 Mg at 2.72 Å, 2 Sc at 2.98 Å and 3 In (2 at 3.60 and 1 at 3.73 Å)"}, "shortest_distances_of_other_pairs_Å": {"Mg–Sc": 3.6, "Mg–In": 3.76}, "lowest_mixture_of_other_formulas": [{"formula": "Sc2Te3", "space_group": "Fddd", "share_of_atoms": 0.417, "formation_energy_eV_per_atom": -1.442, "structure_is_from": "the Materials Project"}, {"formula": "MgTe", "space_group": "P6_3mc", "share_of_atoms": 0.333, "formation_energy_eV_per_atom": -1.029, "structure_is_from": "the Materials Project"}, {"formula": "In4Te3", "space_group": "Pnnm", "share_of_atoms": 0.194, "formation_energy_eV_per_atom": -0.377, "structure_is_from": "the Materials Project"}, {"formula": "In", "share_of_atoms": 0.056}], "energy_above_that_mixture_meV_per_atom": 79}, "structure": {"cell": {"a": 4.305, "b": 14.837, "c": 11.296}, "sites": [["Mg", "4c", 0, 0.4584, 0.25], ["Sc", "4a", 0, 0, 0], ["In", "4c", 0, 0.7505, 0.25], ["Te", "4c", 0, 0.0749, 0.25], ["Te", "8f", 0, 0.3652, 0.043]], "relaxed_in": "r²SCAN+rVV10", "before_relaxation": {"source": "a calculated one from the Open Quantum Materials Database", "space_group": "Cmcm", "cell": {"a": 4.326, "b": 15.133, "c": 11.309}, "sites": [["Mg", "4c", 0, 0.4628, 0.25], ["Sc", "4a", 0, 0, 0], ["In", "4c", 0, 0.7561, 0.25], ["Te", "4c", 0, 0.0773, 0.25], ["Te", "8f", 0, 0.3675, 0.044]]}}, "notes_on_the_results": {"notes": ["Through its 4 Te, Mg shares edges with 4 Sc and 3 In, and corners with 2 Mg (Mg–Te–Mg 102°) and 4 In. Through its 6 Te, Sc shares edges with 4 Mg, 2 Sc and 6 In, and corners with 2 Sc (Sc–Te–Sc 137°) and 4 In. Through its 8 Te, In shares faces with 2 In, edges with 3 Mg, 6 Sc and 4 In, and corners with 4 Mg and 4 Sc.", "No moments survive from a start with parallel spins.", "The band gap is indirect, from a point near k = (0, 0.45, 0.22) to the zone-boundary point k = (0.5, 0.5, 0). The least direct gap lies at a point near k = (0, 0.56, 0.11). Here k is in the reciprocal axes of the conventional cell."], "on_the_method": {"known_error": "On compounds with a large volume per atom in our tests, it missed measured formation enthalpies by 0.06 eV per atom and volumes by 1.7% on average. Its competing phases and elements may have used any of our builds. Put on one zero, their energies agreed within 0.13 meV per atom in nine of ten, but about one magnetic run in fifty ended in another state."}}, "run_times": {"relaxation_and_ground_state": ["The learned potential PET-MAD, first guess at the structure, which DFT may not use (12 atoms): 11 s on 4 vCPUs (AMD EPYC).", "Our DFT code, r²SCAN+rVV10 single point, 2 runs (12 atoms, 24 k-points): 15 s (spin-polarised) and 15 s on 4 vCPUs (AMD EPYC).", "Our DFT code, r²SCAN+rVV10 relaxation (12 atoms, 24 k-points, 8 steps): 25 s on 4 vCPUs (AMD EPYC).", "Our DFT code, r²SCAN+rVV10 relaxation (12 atoms, 120 k-points, 4 steps): 13 s on 16 vCPUs (AMD EPYC).", "Our DFT code, r²SCAN+rVV10 single point with band energies (12 atoms, 24 k-points, bands at 57 k-points): 10 s on 16 vCPUs (AMD EPYC).", "Our DFT code, r²SCAN+rVV10 single point with band energies, 3 runs (12 atoms, 24 k-points): from 13 s (bands at 10 k-points) to 20 s (bands at 30 k-points) on 4 vCPUs (AMD EPYC), summing to 48 s.", "Our DFT code, r²SCAN+rVV10+SOC single point with band energies (12 atoms, 24 k-points, bands at 10 k-points): 9 s on 16 vCPUs (AMD EPYC).", "Together these used 16 vCPU-minutes."]}}